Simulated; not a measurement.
{"material": "amorphous Ga₆₆Zn₁₈In₈Sn₈ oxide", "family": "amorphous oxide semiconductors", "design": {"base": "Ga", "second": "Zn", "second_percent": 18, "third": "In", "third_percent": 8, "fourth": "Sn", "fourth_percent": 8}, "nominal_atomic_percent": {"Ga": 26.94, "In": 3.27, "O": 59.18, "Sn": 3.27, "Zn": 7.35}, "method": "The learned potential PET-MAD-S 1.6 cooled 6 melts of about 100 atoms (starting temperature 2900 to 3300 K) at 64 to 200 K/ps, with its pressure corrected to DFT's, to 45% of their starting temperature, and then to 300 K in a few ps. r²SCAN+rVV10 then relaxed each glass's atoms and volume at 0 K. Springs kept the hot anions from pairing. So fast a quench leaves more disorder than a real glass has, and the composition may really crystallise or unmix. VASP then calculated the cells in r²SCAN+rVV10 at one k-point, without spin. A cell counts as relaxed if no force is over 0.15 eV/Å. A learned potential proposes how the ions follow a strain or a field, and directions in which it slides are pinned. That can leave one cell's modulus a fifth too high. The moduli are Voigt's averages, an upper bound. Neighbours are counted within 1.32 times the cation's usual distance to its three nearest anions, and their means are over the cations. The mean bond length averages each kind of bond's median. The formation energy is from the elements' crystals and molecules, whose runs had their own cutoff and k-meshes, with no correction. The electrons' responses are plain r²SCAN's. ε∞ is from our DFT code, by perturbation theory on a 3×3×3 mesh, with the cells as VASP had relaxed them. The ions' part of κ is VASP's, with Born charges from a finite field at one k-point. The spectrum is VASP's, of independent electrons on a 3×3×3 mesh, with the empty bands raised by HSE06's shift. Tauc's line is fitted where α is 30,000 to 200,000 per cm, and no gap is given where it ends well below the cells' lowest transitions. The index is at 633 nm, from our DFT code's ε∞, with that spectrum's dispersion.", "check_against_measurements": {"summary": "Against measurements on dense films and bulk glasses of oxides and oxynitrides, this method's mean error, and its root-mean-square error in a change, were: density 1% low and 5% (45 cases); Young's modulus 18% low and 21% (29 cases); index 1% high and 3% (34 cases); dielectric constant κ 3% low and 37% (76 cases); Tauc gap 13% low and 23% (31 cases, and 1 with no value). Over amorphous materials of all sorts, they were 1% high and 2% for 50 bond lengths, and 1% high and 13% for 53 coordination numbers. No formation energy or thermal conductivity was compared. Those cases had ε∞ from VASP's finite field at one k-point, so the index and κ with our DFT code's ε∞ haven't been compared with measurements.", "properties": {"density": {"bar": "met", "least_change_taken_as_resolved": "12%"}, "Young's modulus": {"bar": "missed, with an error in a change of 21% (23% among films), against a bar of 11% and 64% for predicting no change", "least_change_taken_as_resolved": "26%"}, "refractive index": {"bar": "missed, with an error in a change of 4.1% among films, against a bar of 3.5% and 19% for predicting no change", "least_change_taken_as_resolved": "7%"}, "dielectric constant κ": {"bar": "missed, with an error in a change of 37% (45% among films), against a bar of 15% and 90% for predicting no change", "least_change_taken_as_resolved": "57%"}, "mean bond length": {"bar": "missed, with an error in a change of 2.7% among films, against a bar of 2% and 22% for predicting no change", "least_change_taken_as_resolved": "4%"}, "mean coordination number": {"bar": "missed, with an error in a change of 13% (15% among films), against a bar of 10% and 69% for predicting no change", "least_change_taken_as_resolved": "17%"}}}, "density_g_per_cm3": {"mean": 5.588, "standard_error": 0.043, "cells": 6}, "youngs_modulus_gpa": {"mean": 108.047, "standard_error": 4.658, "cells": 6}, "refractive_index": {"mean": 1.986, "standard_error": 0.007, "cells": 4}, "static_dielectric_constant": {"mean": 13.027, "standard_error": 0.681, "cells": 4}, "mean_coordination": {"mean": 4.701, "standard_error": 0.035, "cells": 6}, "mean_bond_length_angstrom": {"mean": 1.948, "standard_error": 0.004, "cells": 6}, "formation_energy_ev_per_atom": {"mean": -1.899, "standard_error": 0.006, "cells": 6}, "reuss_lower_bound_on_youngs_modulus_gpa": 101.148, "neighbours": {"Ga": {"O": {"number": 4.522, "median_distance_angstrom": 1.886}}, "In": {"O": {"number": 5.579, "median_distance_angstrom": 2.157}}, "O": {"Ga": {"number": 2.056, "median_distance_angstrom": 1.886}, "In": {"number": 0.299, "median_distance_angstrom": 2.157}, "Sn": {"number": 0.333, "median_distance_angstrom": 2.064}, "Zn": {"number": 0.551, "median_distance_angstrom": 1.994}}, "Sn": {"O": {"number": 5.9, "median_distance_angstrom": 2.064}}, "Zn": {"O": {"number": 4.432, "median_distance_angstrom": 1.994}}}, "notes_on_the_results": {"remarks": ["1 of the 6 melts showed Bragg peaks at first, and ended amorphous only when cooled again, faster.", "HSE06's highest filled and lowest empty levels at Γ, which may be a defect's, lie 2.84, 3.02, 3.04, 3.18 eV apart in the cells. It puts the six levels on each side of the gap 1.24 eV further apart, on average, than r²SCAN does.", "No Tauc gap is given, since the fitted line ends below the cells' lowest transitions.", "The cells' own indices are 1.992, 1.991, 1.996, 1.964, and those cells' mean density is 5.627 g/cm³."]}, "run_times": ["r²SCAN response to a field in our DFT code, 4 runs (98 to 101 atoms): 25 to 32 s each on one H100."]}